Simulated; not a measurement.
{"material": "amorphous As₃₈Ge₂₆Se₃₆", "nominal_atomic_percent": {"As": 38.0, "Ge": 26.0, "Se": 36.0}, "how_its_cells_were_made": "A learned potential (a NEP) cooled 6 melts of about 100 atoms (starting temperature 1200 K) at 0.7 K/ps, under 0.3 GPa, and another, PET-MAD, annealed them. VASP, in r²SCAN+rVV10 without spin, then relaxed each glass's atoms and volume at 0 K. The melts were cooled under a load, which was chosen to bring six trial glasses near their measured densities. So fast a quench leaves more disorder than a real glass has, and the composition may really crystallise or unmix.", "cell": "Number 1 of 6. One cell's values scatter about the glass's.", "atoms_in_the_cell": {"As": 38, "Ge": 26, "Se": 36}, "structure": {"method": "A learned potential's quench, last relaxed in r²SCAN+rVV10 by our DFT code.", "cubic_cell_side_angstrom": 14.063, "positions_angstrom": {"As": [[5.48, 8.49, 5.01], [12.16, 5.88, 11.02], [8.17, 6.54, 10.34], [7.39, 3.14, 9.29], [4.81, 5.0, 10.86], [7.2, 0.87, 8.27], [6.46, 1.8, 3.92], [9.55, 2.66, 3.31], [5.44, 6.01, 5.26], [5.62, 8.8, 11.19], [5.4, 5.65, 7.7], [1.08, 3.68, 1.2], [8.3, 0.54, 2.79], [9.68, 10.36, 9.28], [10.92, 0.98, 0.48], [8.21, 2.76, 5.38], [11.13, 9.12, 7.74], [1.9, 6.54, 6.83], [10.43, 13.42, 11.15], [9.02, 6.62, 13.68], [11.93, 2.23, 4.05], [7.89, 9.1, 5.46], [11.56, 8.16, 11.81], [11.57, 0.84, 6.13], [6.27, 3.06, 11.55], [9.19, 12.99, 4.46], [0.6, 5.22, 8.47], [3.13, 13.55, 4.87], [13.29, 8.78, 9.04], [7.54, 9.45, 7.88], [12.51, 6.46, 8.63], [2.78, 12.48, 7.08], [4.54, 9.25, 7.19], [6.36, 6.56, 11.98], [2.62, 4.95, 2.64], [5.73, 12.75, 13.37], [3.68, 7.28, 8.38], [11.13, 7.81, 0.18]], "Ge": [[2.43, 10.15, 6.29], [13.91, 3.67, 6.71], [7.78, 5.19, 5.16], [1.3, 1.18, 4.43], [7.33, 11.39, 4.65], [10.3, 12.02, 2.51], [9.3, 13.54, 13.41], [5.06, 13.45, 11.15], [12.42, 10.37, 4.79], [3.52, 5.23, 12.93], [13.74, 13.81, 5.65], [9.96, 4.85, 10.96], [1.85, 0.04, 12.27], [4.54, 5.42, 1.16], [7.62, 6.04, 1.56], [2.03, 9.07, 11.66], [9.28, 8.66, 10.97], [12.27, 0.39, 12.53], [5.37, 0.29, 5.52], [3.66, 11.71, 3.22], [7.43, 7.02, 8.06], [1.4, 1.22, 1.9], [0.6, 8.62, 6.98], [0.56, 7.19, 0.12], [1.31, 2.32, 11.16], [3.56, 13.69, 0.1]], "Se": [[7.6, 9.74, 12.31], [12.42, 4.42, 4.99], [13.99, 12.88, 12.97], [11.37, 11.26, 6.7], [11.05, 9.83, 2.97], [1.98, 2.9, 5.96], [0.35, 9.42, 13.57], [1.57, 6.4, 12.1], [2.56, 3.08, 13.39], [9.06, 6.19, 3.41], [13.32, 8.2, 5.05], [3.91, 1.17, 1.87], [13.96, 12.02, 4.09], [9.06, 11.5, 0.56], [7.16, 0.61, 13.54], [2.51, 11.81, 1.18], [6.48, 3.99, 1.15], [9.68, 2.78, 9.88], [11.38, 11.28, 11.18], [12.58, 2.11, 7.89], [5.68, 7.44, 1.7], [2.89, 12.53, 10.68], [12.04, 13.56, 2.01], [2.04, 7.22, 1.95], [6.11, 12.28, 6.45], [5.98, 11.54, 2.65], [4.12, 9.23, 13.01], [9.2, 5.92, 6.93], [9.58, 4.34, 13.25], [4.42, 1.68, 10.91], [0.64, 13.25, 7.75], [2.55, 9.76, 3.95], [6.97, 13.09, 9.81], [4.99, 1.49, 7.54], [13.05, 2.51, 11.83], [12.64, 5.98, 0.59]]}}, "density": {"method": "The volume that VASP's r²SCAN+rVV10 gave after the learned potential's quench.", "known_error": "It was about 4% under the measured density in 32 chalcogenide glasses and films.", "g_per_cm3": 4.52}, "thermal_conductivity": {"method": "Calculated by the harmonic theory of Allen and Feldman, in r²SCAN+rVV10 without spin, by our plane-wave PAW DFT code. That relaxed the cell's atoms again at its volume, to 0.003 eV/Å, and found its force constants by perturbation theory, at 300 eV and Γ. They were interpolated to 4×4×4 wavevectors, with the long-ranged forces of the Born charges. A mode's diffusivity sums its couplings to the others by the heat flux, and we gave that sum's delta function a Gaussian's standard deviation of 0.45 meV, which is four spacings of the lower half of the modes. The modes have Bose–Einstein statistics, and the structure is frozen at every temperature. Anharmonicity, the long free paths of sound waves, any electrons' heat and a film's interfaces are left out.", "known_error": "It usually reads low, and it failed its check on changes. For about 35 chalcogenide glasses and films at room temperature, it gave a median of about 0.75 of the measured value, and 0.6 to 1.15 for eight in ten. Most bulk selenides read about 0.7, as did Ge₂Sb₂Te₅, the best-measured film, while one laboratory's films and two Te-rich glasses mostly read high. It followed the changes among bulk Ge–Ga–Se glasses, but among like tellurides it did worse than assuming none. Other temperatures are unchecked, and many such glasses soften or crystallise below 600 K.", "at_300_k_w_per_m_k": 0.166, "along_x_y_and_z_at_300_k_w_per_m_k": [0.208, 0.149, 0.141], "by_temperature_w_per_m_k": {"100 K": 0.147, "150 K": 0.158, "200 K": 0.162, "250 K": 0.165, "300 K": 0.166, "400 K": 0.167, "500 K": 0.168, "600 K": 0.168}}, "dielectric_response": {"method": "Perturbation theory in r²SCAN+rVV10 by our DFT code, on one shifted k-point, with the ions' part from the harmonic modes at Γ. One soft mode can dominate that part in a cell.", "known_error": "These weren't checked against measurements, and defect levels in a quenched cell's gap can inflate them. In 99 chalcogenide cells the electronic constant was a median 6% above that of a method in VASP, and the static one 9%. In this cell, the program warned that the k-points may be too few for this response.", "electronic_dielectric_constant": 9.07, "static_dielectric_constant": 13.5, "mean_born_charges_e": {"As": 0.07, "Ge": 1.9, "Se": -1.45}}, "run_times": ["r²SCAN+rVV10 relaxation, perturbation theory with a field and Allen–Feldman sums in our DFT code (100 atoms): 1,626 s on 16 vCPUs (AMD EPYC)."]}